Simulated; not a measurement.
{"formula": "Mn2GaO4", "space_group": "P4_122", "property": "refractive index and optical absorption", "method": {"name": "r²SCAN+U by independent particles, moved to HSE06's gap, without excitons, local fields, phonons or spin–orbit coupling", "program": "dft", "known_error": "We have no test on magnets, and in our tests on 54 other crystals with direct gaps over 1.2 eV, it missed the refractive index measured below the gap by 3% on average."}, "notes": ["In a magnet one shift for all transitions is crude, and those within an ion's own shell, which colour many such crystals, are missing.", "The onsets share the error of HSE06's gap. In our tests on 44 magnetic insulators of 3d metals, HSE06 missed the measured gap, mostly an edge of absorption, by 0.7 eV on average, and was usually too wide.", "The remaining notes are on the crystal's structure and ground state.", "In our tests on oxides, the gap in r²SCAN with a U missed measured ones by 0.5 eV on average, and was about as often too wide as too narrow.", "r²SCAN+U can choose the wrong magnetic order, or give one to a crystal that really has none."], "caution": "The crystal's structure or ground state is in some doubt; see the notes after the results.", "values": {"refractive_index_at_long_wavelengths": 2.04, "electronic_permittivity": 4.15, "refractive_index_at_589_nm": 2.11, "refractive_index_at_589_nm_by_polarisation": {"across c": 2.18, "along c": 1.97}, "birefringence_at_long_wavelengths": 0.175, "birefringence_at_589_nm": 0.215, "abbe_number": 15, "onset_of_direct_absorption_at_1_per_μm_eV": 2.88, "onset_above_band_gap_eV": 0.05, "onset_of_direct_absorption_at_10_per_μm_eV": 3.58, "direct_absorption_at_589_nm_per_μm": 0, "efficiency_of_an_ideal_solar_cell_0.5_μm_thick_by_direct_absorption_percent": 5.9}, "structure": {"cell": {"a": 5.871, "c": 8.943}, "sites": [["Mn", "4a", 0, 0.252, 0], ["Mn", "4c", 0.2482, 0.2482, 0.375], ["Ga", "4b", 0.5, 0.2514, 0], ["O", "8d", 0.0348, 0.2484, 0.7539], ["O", "8d", 0.2499, 0.4774, 0.9815]], "relaxed_in": "r²SCAN+U (U = 1.7 eV on Mn)", "starting_structure": "a calculated one from the Alexandria database"}, "ground_state": {"method": "r²SCAN+U", "program": "dft", "energy_above_hull_meV_per_atom": 20, "magnetic_order": "antiferromagnetic"}, "notes_on_the_results": {"notes": ["Every transition is moved up by 1.37 eV, which makes the least direct gap 2.83 eV, as in HSE06. That is also its band gap.", "The transition across r²SCAN+U's least direct gap is forbidden or nearly so: its Kane energy 2|p|²/m is under 0.01 eV. The first transition at that point whose mean Kane energy is 1 eV or more lies 2.58 eV higher.", "The polarisations' onsets lie close together: their spread, from where one reaches 1 per μm to where all do, is 0.04 eV.", "Up to 10 eV, the mean ε₂, smoothed by 0.1 eV, has 5 peaks, of which the lowest in energy and the most prominent are 2.1 at 3.8 eV, 3.6 at 5.8 eV, 3.4 at 7.3 eV and 4.0 at 8.9 eV.", "Sunlight (AM1.5G) offers 2.8 mA/cm² above the band gap of 2.83 eV, of which a film 500 nm thick on a mirror, with no reflection at its front, absorbs 2.5. With only the radiative loss of a perfect absorber with that gap, a film's efficiency would be 5.9%.", "The remaining notes are on the crystal's structure and ground state.", "In rougher runs, whose k-points may differ, another magnetic order lies only 2.5 meV per Mn above the one that is given, and has a gap in r²SCAN+U that is about 0.5 eV narrower."]}, "run_times": {"this_property": ["HSE06 single point with band energies (56 atoms, 8 k-points, bands at 3 k-points, spin-polarised): 63 s on 32 vCPUs (AMD EPYC).", "r²SCAN+U single point with independent-particle optics (56 atoms, 96 k-points, 48-point k-mesh for the optics, 492 bands, k·p interpolation between the k-points, spin-polarised): 4.8 min on 16 vCPUs (AMD EPYC).", "r²SCAN+U single point with independent-particle optics (56 atoms, 96 k-points, 1 k-point for the optics, 148 empty bands, spin-polarised): 2.8 min on 16 vCPUs (AMD EPYC).", "Together these used 2.6 vCPU-hours."]}}